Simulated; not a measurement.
{"formula": "Ba3GeI2", "space_group": "Fddd", "property": "relaxed structure and formation energy", "method": {"name": "r²SCAN+rVV10", "program": "dft"}, "notes": ["A learned potential took the relaxation's first steps, and DFT finished it. No distortion of lower symmetry was looked for, except any that an order of spins or orbitals brings, so the crystal may be unstable against one.", "The values with spin–orbit coupling rest on a further run, with no atom moved. All the others leave it out.", "The hull is built from a list of measured and predicted phases of these elements, in the same method. Most of those were relaxed by a learned potential and then loosely by DFT, which in a few left the potential's cell as it was.", "A label such as Ba1 counts that element's sites, in the structure's order.", "The formation energy is relative to bcc Ba, diamond Ge and solid I₂.", "Our list of phases has no other structure of this formula, so none was compared."], "caution": "Some of these results are doubtful; see the notes after them.", "values": {"formation_energy_eV_per_atom": -1.441, "energy_above_hull_meV_per_atom": 0, "cohesive_energy_eV_per_atom": 3.72, "band_gap_eV": 0.29, "gap_is_direct": true, "least_direct_gap_eV": 0.29, "density_g_per_cm3": 4.71, "volume_Å3_per_atom": 43.39, "magnetic_order": "none", "formation_energy_with_spin_orbit_eV_per_atom": -1.433, "band_gap_with_spin_orbit_eV": 0.29, "least_direct_gap_with_spin_orbit_eV": 0.29, "dimensions_of_bonding": 3, "is_polar": false, "nearest_neighbours_Å": {"Ba–Ge": 3.25, "Ba–I": 3.54}, "neighbours": {"Ba1": "2 Ge at 3.26 Å and 4 I (2 at 3.54 and 2 at 3.70 Å)", "Ba2": "2 Ge at 3.25 and 3.27 Å (99° apart) and 4 I at 3.61 to 3.79 Å", "Ge": "6 Ba (2 at 3.25, 2 at 3.26 and 2 at 3.27 Å) [octahedron, angles 81 to 94°]", "I1": "6 Ba (2 at 3.54, 2 at 3.67 and 2 at 3.70 Å) [IBa₆ octahedron, angles 80 to 100°]", "I2": "6 Ba (2 at 3.61, 2 at 3.70 and 2 at 3.79 Å) [IBa₆ octahedron, angles 80 to 104°]"}, "lowest_mixture_of_other_formulas": [{"formula": "Ba4GeI3", "space_group": "P2/c", "share_of_atoms": 0.889, "formation_energy_eV_per_atom": -1.484, "structure_is_from": "Alexandria"}, {"formula": "BaGe", "space_group": "Cmcm", "share_of_atoms": 0.111, "formation_energy_eV_per_atom": -0.743, "structure_is_from": "the Materials Project"}], "energy_above_that_mixture_meV_per_atom": -40}, "measured": ["Measured at an unlisted temperature: a = 10.064 Å, b = 14.082 Å and c = 29.605 Å (Wengert and Nesper, Journal of Solid State Chemistry 152, 460, 2000; COD 1522163). The relaxed volume is 0.7% smaller. In the measured cell, the relaxed fractional coordinates put every atom within 0.02 Å of its measured place.", "Measured: volume 43.70 Å³/atom (diffraction)."], "structure": {"origin_choice": 2, "cell": {"a": 10.041, "b": 14.045, "c": 29.536}, "sites": [["Ba", "16e", 0.3351, 0.125, 0.125], ["Ba", "32h", 0.1101, 0.3572, 0.2157], ["Ge", "16g", 0.125, 0.125, 0.0408], ["I", "16g", 0.125, 0.125, 0.3789], ["I", "16g", 0.125, 0.125, 0.5479]], "relaxed_in": "r²SCAN+rVV10", "before_relaxation": {"source": "a measured one from the Crystallography Open Database", "space_group": "Fddd", "origin_choice": 2, "cell": {"a": 10.064, "b": 14.082, "c": 29.605}, "sites": [["Ba", "16e", 0.3347, 0.125, 0.125], ["Ba", "32h", 0.1095, 0.3564, 0.2159], ["Ge", "16g", 0.125, 0.125, 0.0409], ["I", "16g", 0.125, 0.125, 0.3792], ["I", "16g", 0.125, 0.125, 0.548]]}}, "notes_on_the_results": {"notes": ["With a gap as narrow as this crystal's, r²SCAN+rVV10 can put the wrong valley lowest, as it does in Ge.", "Through its 4 I, each Ba shares edges with 5 Ba, and corners with 10 Ba (Ba–I–Ba 80 to 176°). That count leaves out Ge.", "The relaxed crystal is itself among the listed phases, one from the Materials Project, and the Materials Project or the COD lists a sample in its space group.", "No moments survive from a start with parallel spins.", "The band gap is direct, at Γ. The conduction bands are as low at the zone-boundary point k = (0, 1, 0), to within 0.01 eV. Here k is in the reciprocal axes of the conventional cell.", "Spin–orbit coupling changes the gap by at most a third, and on average narrows the direct gaps by under a third of the least one, so the bands are taken not to be inverted by it. Its band edges weren't searched for again with spin–orbit coupling, so its gap with that may be too wide.", "In r²SCAN+rVV10, a gap as narrow as this crystal's is often half the real one, or less."], "on_the_method": {"known_error": "On compounds with a large volume per atom in our tests, it missed measured formation enthalpies by 0.06 eV per atom and volumes by 1.7% on average. Its competing phases and elements may have used any of our builds. Put on one zero, their energies agreed within 0.13 meV per atom in nine of ten, but about one magnetic run in fifty ended in another state."}}, "run_times": {"relaxation_and_ground_state": ["r²SCAN+rVV10 single point, 2 runs (24 atoms, 15 k-points, spin-polarised): 14 s (light settings) and 16 s on 16 vCPUs (AMD EPYC).", "r²SCAN+rVV10 single point, 2 runs (24 atoms, 15 k-points): 21 s (light settings) and 27 s on 4 vCPUs.", "r²SCAN+rVV10 relaxation, 2 runs (24 atoms): 24 s (25 k-points, 5 steps) and 25 s (48 k-points, 2 steps) on 16 vCPUs.", "r²SCAN+rVV10 single point with band energies, 3 runs (24 atoms, 32 k-points): from 22 s (bands at 10 k-points) to 46 s (bands at 53 k-points) on 16 vCPUs (AMD EPYC), summing to 1.7 min.", "r²SCAN+rVV10+SOC single point with band energies (24 atoms, 15 k-points, bands at 9 k-points): 52 s on 16 vCPUs (AMD EPYC).", "Together these used 65 vCPU-minutes."]}}